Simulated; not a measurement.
{"material": "Sn₄As₃ on ZnO(0001)", "family": "contacts to zinc oxide and gallium oxide", "design": {"semiconductor": "ZnO", "face": "(0001)", "contact": "Sn4As3"}, "name": "Sn₄As₃ on ZnO(0001)", "semiconductor": "ZnO", "semiconductor_face": "(0001)", "contact": "Sn4As3", "contact_structure": "relaxed from COD 1010003", "contact_space_group": "R-3m", "spin": "none, so any magnetic order is left out", "terminating_element": null, "segregated_element": null, "method": "Periodic cells of alternating semiconductor and contact, each with two interfaces and its own orientation of the contact, which takes the strain. The learned potential PET-MAD chose each cell's endings and arrangement. Our DFT code then relaxed all but the semiconductor's middle in r²SCAN (PAW, 480 eV). A barrier joins r²SCAN's Fermi level to the bulk's HSE06 band edges through the electrostatic potential in that middle, with spin–orbit coupling in the valence edge. It is the named face's, and the interface energy is the mean of that face's and the opposite one's. The interface energy is against the bulk semiconductor and the strained contact, whose strain energy is the learned potential's, at the chemical potentials given, which are in the middle of any range that is left free, and against the pure element for any added atoms. That with no reservoir has each cell at the potentials that favour it least, of those that the two crystals allow. A relaxation has settled once its forces are under 0.12 eV/Å and the next step promises under 0.03 eV, or once they are under 0.35 eV/Å and two steps have gained under 0.03 eV.", "check_against_measurements": {"summary": "This method failed its comparison with measurements on such contacts. Against published electron barriers of 28 contacts on ZnO and β-Ga₂O₃, it was 0.57 eV off (root mean square), and 0.28 eV too low on average. The difference between two contacts was 0.75 eV off, which is worse than the 0.25 eV of predicting none, as it makes barriers vary with the metal far more than measured ones do. Compounds and interface energies are unchecked. That comparison came before the search was made to favour stoichiometric faces, and a rerun of most of its cases was still worse than predicting none. The calculated gaps of ZnO and β-Ga₂O₃ are only 2.50 and 4.19 eV, against a measured 3.35 (as quoted in Allen's thesis, University of Canterbury, 2008) and 4.88 (as quoted by Mock et al., Physical Review B 96, 245205, 2017), so hole barriers are probably too low. So these values are this method's, and aren't known to be a real contact's.", "properties": {}}, "notes": ["with one cell, the barrier is that of the arrangement found, and another search could give a different one", "on this polar face the barrier is rough, as the potential's slope in the semiconductor's middle is followed in a straight line to the face", "arsenic's chemical potential is against its layers as r²SCAN relaxed them, which lie much further apart than in grey arsenic", "every interface is clean and at 0 K; the search lets the outer 3 to 4 Å of each crystal mix, which for a reactive metal can take up most or all of the contact, as that may be only 11 Å thick", "the search is short and can miss the lowest arrangement, and the barriers have no image lowering or band bending", "the k-mesh is shifted to leave out the zone's centre, so states at a band's very edge aren't sampled; a negative barrier means that the Fermi level lies in the band, and its size is rough", "VASP supplied the band edges' small steps from the k-mesh to the true extrema, and the spin–orbit shift", "in choosing the cells, any more or less O than a stoichiometric face has was priced at whichever end of the semiconductor's range of chemical potentials favours it least", "the search could add or remove outer atoms, so the element that meets the contact needn't be the one that usually ends this face"], "caution": "Some of these results are doubtful; see the notes after them.", "electron_barrier_eV": -0.38, "hole_barrier_eV": 2.88, "hse06_band_gap_eV": 2.5, "interface_energy_J_per_m2": 1.17, "interface_energy_with_no_reservoir_J_per_m2": 1.18, "values_are": "means over the cells", "cells_without_a_result": 0, "barrier_standard_error_eV": 0.27, "barrier_standard_error_is": "from the 0.27 eV by which such a contact's cells usually scatter", "chemical_potentials_against_the_elements_eV": {"Zn": -1.64, "O": -1.64, "Sn": -0.11, "As": -0.14}, "cells": [{"contact_face": "(0001)", "contact_strains_percent": [4.2, 4.2], "area_angstrom2": 63.6, "formula": "As21O63Sn29Zn63", "electron_barrier_eV": -0.38, "hole_barrier_eV": 2.88, "interface_energy_J_per_m2": 1.17, "rough_electron_barrier_at_the_opposite_face_eV": 0.48, "k_mesh": [4, 4, 1], "largest_force_eV_per_angstrom": 0.099, "relaxation_settled": true, "thickest_mixed_layer_angstrom": 0.0, "contact_atoms": 50, "contact_atoms_over_3.6_angstrom_from_the_semiconductors": 40, "structure_from_the_learned_potential": {"lattice_angstrom": [[-1.619, 8.415, 0.0], [-6.478, -5.61, 0.0], [-0.695, -3.835, 45.138]], "species": ["As", "As", "Sn", "Sn", "As", "As", "Sn", "Sn", "Sn", "Sn", "Sn", "O", "O", "O", "O", "O", "O", "O", "Zn", "Zn", "Zn", "Zn", "Zn", "Zn", "Zn", "O", "O", "O", "O", "O", "O", "O", "Zn", "Zn", "Zn", "Zn", "Zn", "Zn", "Zn", "O", "O", "O", "O", "O", "O", "O", "Zn", "Zn", "Zn", "Zn", "Zn", "Zn", "Zn", "O", "O", "O", "O", "O", "O", "O", "Zn", "Zn", "Zn", "Zn", "Zn", "Zn", "Zn", "O", "O", "O", "O", "O", "O", "O", "Zn", "Zn", "Zn", "Zn", "Zn", "Zn", "Zn", "O", "O", "O", "O", "O", "O", "O", "Zn", "Zn", "Zn", "Zn", "Zn", "Zn", "Zn", "O", "O", "O", "O", "O", "O", "O", "Zn", "Zn", "Zn", "Zn", "Zn", "Zn", "Zn", "Zn", "O", "O", "O", "O", "O", "O", "O", "Zn", "Zn", "Zn", "Zn", "Zn", "Zn", "O", "O", "O", "Zn", "O", "Zn", "O", "Zn", "O", "Zn", "O", "Zn", "Zn", "Zn", "As", "As", "As", "Sn", "Sn", "Sn", "Sn", "Sn", "Sn", "As", "As", "Sn", "Sn", "Sn", "Sn", "As", "As", "As", "As", "Sn", "Sn", "Sn", "Sn", "As", "As", "As", "As", "Sn", "Sn", "Sn", "Sn", "As", "As", "As", "As", "Sn", "Sn", "Sn", "Sn"], "cartesian_positions_angstrom": [[-4.45, -1.683, -15.658], [-0.755, 0.676, -15.809], [-2.317, 5.312, -15.681], [-5.02, 2.373, -15.909], [-4.884, 0.262, -14.196], [-3.712, 3.745, -14.0], [-1.438, 2.815, -12.895], [-4.304, -3.222, -12.983], [-7.162, 0.045, -12.871], [-8.035, 2.91, -12.975], [-2.795, -0.709, -12.765], [-6.524, 0.013, -10.815], [-4.831, -2.83, -10.807], [-1.631, 2.801, -10.779], [-3.212, -0.051, -10.802], [-6.478, -5.568, -10.759], [-3.23, 5.666, -10.707], [-4.876, 2.827, -10.723], [-4.772, 4.649, -10.123], [-3.32, 1.868, -10.196], [-4.892, -0.954, -10.182], [-6.434, 1.915, -10.127], [-6.44, -3.714, -10.088], [-1.702, 4.69, -10.078], [-1.55, -0.963, -10.012], [-4.866, -0.928, -8.214], [-4.854, 4.686, -8.131], [-3.235, 1.855, -8.202], [-6.472, -3.728, -8.143], [-6.49, 1.86, -8.152], [-1.616, 4.659, -8.129], [-1.61, -0.915, -8.078], [-4.852, 2.802, -7.542], [-3.24, 5.606, -7.487], [-4.843, -2.788, -7.515], [-3.261, 0.009, -7.515], [-1.64, 2.783, -7.508], [-6.475, -0.004, -7.512], [-8.073, 2.82, -7.478], [-4.858, -2.798, -5.546], [-6.475, -0.002, -5.544], [-3.246, 0.003, -5.547], [-4.857, 2.803, -5.56], [0.006, 0.007, -5.518], [-1.624, 2.802, -5.541], [-3.238, 5.611, -5.521], [-6.476, -3.73, -4.899], [-1.617, 4.672, -4.901], [-4.859, -0.935, -4.897], [-6.469, 1.868, -4.902], [-1.624, -0.93, -4.903], [-3.246, 1.871, -4.901], [-4.862, 4.668, -4.906], [-6.478, -3.74, -2.929], [-1.619, 4.675, -2.929], [-4.858, -0.935, -2.929], [-6.478, 1.87, -2.929], [-1.619, -0.935, -2.929], [-3.239, 1.87, -2.929], [-4.858, 4.675, -2.929], [-4.858, -2.805, -2.296], [-6.478, 0.0, -2.296], [-3.239, 0.0, -2.296], [-4.858, 2.805, -2.296], [0.0, 0.0, -2.296], [-1.619, 2.805, -2.296], [-3.239, 5.61, -2.296], [-4.858, -2.805, -0.316], [-6.478, 0.0, -0.316], [-3.239, 0.0, -0.316], [-4.858, 2.805, -0.316], [0.0, 0.0, -0.316], [-1.619, 2.805, -0.316], [-3.239, 5.61, -0.316], [-6.478, -3.74, 0.316], [-1.619, 4.675, 0.316], [-4.858, -0.935, 0.316], [-6.478, 1.87, 0.316], [-1.619, -0.935, 0.316], [-3.239, 1.87, 0.316], [-4.858, 4.675, 0.316], [-6.478, -3.74, 2.296], [-1.619, 4.675, 2.296], [-4.858, -0.935, 2.296], [-6.478, 1.87, 2.296], [-1.619, -0.935, 2.296], [-3.239, 1.87, 2.296], [-4.858, 4.675, 2.296], [-4.858, -2.805, 2.929], [-6.478, 0.0, 2.929], [-3.239, 0.0, 2.929], [-4.858, 2.805, 2.929], [0.0, 0.0, 2.929], [-1.619, 2.805, 2.929], [-3.239, 5.61, 2.929], [-4.863, -2.81, 4.92], [-6.48, 0.003, 4.915], [-3.238, 0.009, 4.929], [-4.86, 2.8, 4.93], [0.008, -0.008, 4.916], [-1.621, 2.804, 4.924], [-3.235, 5.601, 4.917], [-6.482, -3.753, 5.513], [-1.612, 4.673, 5.522], [-4.866, -0.936, 5.5], [-6.479, 1.862, 5.535], [-1.614, -0.942, 5.5], [-3.238, 1.879, 5.536], [-4.858, 4.674, 5.51], [-4.89, 2.829, 8.088], [-1.591, 4.677, 7.519], [-4.872, -0.941, 7.496], [-6.491, -3.78, 7.511], [-1.613, -0.952, 7.494], [-4.856, 4.687, 7.513], [-6.48, 1.854, 7.543], [-3.237, 1.902, 7.56], [-3.215, 5.599, 8.099], [-6.491, -5.637, 8.141], [-3.239, -0.02, 8.024], [-1.577, 2.824, 8.12], [-4.884, -2.814, 8.07], [-6.463, -0.011, 8.167], [-3.203, 5.573, 10.091], [-6.51, -5.705, 10.142], [-3.243, 0.038, 10.016], [-4.889, 4.766, 10.651], [-1.584, 2.826, 10.16], [-3.241, 1.905, 10.375], [-4.934, -2.846, 10.05], [-6.483, 1.833, 10.785], [-6.421, -0.032, 10.179], [-1.678, -0.964, 10.765], [-4.891, 2.862, 10.155], [-6.49, -3.806, 10.818], [-1.597, 4.682, 10.881], [-4.819, -0.984, 10.761], [-6.221, -4.32, 13.174], [-1.617, 5.044, 13.317], [-3.291, -1.611, 12.655], [-5.866, 2.176, 13.459], [-4.137, 4.433, 13.779], [-0.978, -0.849, 14.329], [-0.459, 3.187, 15.058], [-4.264, -1.059, 15.145], [-2.657, 1.236, 16.15], [-6.737, 1.847, 16.018], [-4.264, 5.406, 16.262], [-4.986, 1.366, 18.136], [-1.721, 4.303, 17.921], [-4.987, -4.012, 16.967], [-0.959, -0.079, 18.219], [-5.737, -0.942, 19.325], [-2.433, 2.07, 19.456], [-6.525, 3.333, 19.442], [-3.089, 6.124, 19.629], [-6.655, -3.495, 21.217], [-3.418, -0.785, 21.145], [-7.25, 0.523, 21.098], [-4.164, 3.516, 21.254], [-1.058, -0.04, 22.75], [-4.255, -2.91, 22.756], [-1.724, 4.185, 22.753], [-5.115, 1.381, 22.713], [-5.839, -1.434, 24.463], [-2.601, 1.448, 24.446], [-6.727, 3.031, 24.252], [-3.395, 5.905, 24.255], [-0.45, 2.222, 26.107], [-3.66, -0.616, 25.967], [-1.162, 6.614, 26.188], [-4.394, 3.622, 25.953], [-1.027, -0.616, 28.243], [-3.869, -3.433, 28.027], [-1.934, 4.172, 27.171], [-5.057, 1.26, 27.288]]}, "structure_relaxed_in_r2scan": {"lattice_angstrom": [[-1.619, 8.415, 0.0], [-6.478, -5.61, 0.0], [-0.72, -3.854, 45.146]], "species": ["As", "As", "Sn", "Sn", "As", "As", "Sn", "Sn", "Sn", "Sn", "Sn", "O", "O", "O", "O", "O", "O", "O", "Zn", "Zn", "Zn", "Zn", "Zn", "Zn", "Zn", "O", "O", "O", "O", "O", "O", "O", "Zn", "Zn", "Zn", "Zn", "Zn", "Zn", "Zn", "O", "O", "O", "O", "O", "O", "O", "Zn", "Zn", "Zn", "Zn", "Zn", "Zn", "Zn", "O", "O", "O", "O", "O", "O", "O", "Zn", "Zn", "Zn", "Zn", "Zn", "Zn", "Zn", "O", "O", "O", "O", "O", "O", "O", "Zn", "Zn", "Zn", "Zn", "Zn", "Zn", "Zn", "O", "O", "O", "O", "O", "O", "O", "Zn", "Zn", "Zn", "Zn", "Zn", "Zn", "Zn", "O", "O", "O", "O", "O", "O", "O", "Zn", "Zn", "Zn", "Zn", "Zn", "Zn", "Zn", "Zn", "O", "O", "O", "O", "O", "O", "O", "Zn", "Zn", "Zn", "Zn", "Zn", "Zn", "O", "O", "O", "Zn", "O", "Zn", "O", "Zn", "O", "Zn", "O", "Zn", "Zn", "Zn", "As", "As", "As", "Sn", "Sn", "Sn", "Sn", "Sn", "Sn", "As", "As", "Sn", "Sn", "Sn", "Sn", "As", "As", "As", "As", "Sn", "Sn", "Sn", "Sn", "As", "As", "As", "As", "Sn", "Sn", "Sn", "Sn", "As", "As", "As", "As", "Sn", "Sn", "Sn", "Sn"], "cartesian_positions_angstrom": [[-4.507, -1.689, -15.605], [-0.857, 0.687, -15.817], [-2.35, 5.343, -15.675], [-5.042, 2.337, -15.869], [-4.902, 0.255, -14.163], [-3.698, 3.717, -14.046], [-1.416, 2.816, -12.881], [-4.306, -3.224, -13.023], [-7.208, 0.06, -12.86], [-7.988, 2.939, -12.98], [-2.756, -0.717, -12.797], [-6.524, 0.008, -10.793], [-4.827, -2.825, -10.782], [-1.63, 2.8, -10.752], [-3.203, -0.049, -10.801], [-6.474, -5.567, -10.744], [-3.221, 5.658, -10.652], [-4.869, 2.819, -10.672], [-4.782, 4.657, -10.123], [-3.306, 1.856, -10.195], [-4.88, -0.954, -10.196], [-6.442, 1.907, -10.133], [-6.432, -3.712, -10.089], [-1.686, 4.684, -10.062], [-1.554, -0.95, -10.022], [-4.864, -0.925, -8.205], [-4.856, 4.686, -8.108], [-3.232, 1.852, -8.181], [-6.472, -3.728, -8.13], [-6.492, 1.859, -8.138], [-1.613, 4.658, -8.1], [-1.609, -0.913, -8.069], [-4.852, 2.8, -7.559], [-3.239, 5.609, -7.501], [-4.845, -2.783, -7.525], [-3.26, 0.005, -7.521], [-1.638, 2.78, -7.51], [-6.469, -0.003, -7.517], [-8.073, 2.821, -7.486], [-4.858, -2.798, -5.538], [-6.473, -0.002, -5.534], [-3.245, 0.001, -5.537], [-4.856, 2.802, -5.555], [0.007, 0.006, -5.511], [-1.623, 2.8, -5.529], [-3.237, 5.611, -5.516], [-6.474, -3.731, -4.909], [-1.617, 4.673, -4.913], [-4.857, -0.935, -4.906], [-6.467, 1.869, -4.913], [-1.622, -0.93, -4.914], [-3.246, 1.87, -4.912], [-4.86, 4.668, -4.92], [-6.478, -3.74, -2.929], [-1.619, 4.675, -2.929], [-4.858, -0.935, -2.929], [-6.478, 1.87, -2.929], [-1.619, -0.935, -2.929], [-3.239, 1.87, -2.929], [-4.858, 4.675, -2.929], [-4.858, -2.805, -2.296], [-6.478, 0.0, -2.296], [-3.239, 0.0, -2.296], [-4.858, 2.805, -2.296], [0.0, 0.0, -2.296], [-1.619, 2.805, -2.296], [-3.239, 5.61, -2.296], [-4.858, -2.805, -0.316], [-6.478, 0.0, -0.316], [-3.239, 0.0, -0.316], [-4.858, 2.805, -0.316], [0.0, 0.0, -0.316], [-1.619, 2.805, -0.316], [-3.239, 5.61, -0.316], [-6.478, -3.74, 0.316], [-1.619, 4.675, 0.316], [-4.858, -0.935, 0.316], [-6.478, 1.87, 0.316], [-1.619, -0.935, 0.316], [-3.239, 1.87, 0.316], [-4.858, 4.675, 0.316], [-6.478, -3.74, 2.296], [-1.619, 4.675, 2.296], [-4.858, -0.935, 2.296], [-6.478, 1.87, 2.296], [-1.619, -0.935, 2.296], [-3.239, 1.87, 2.296], [-4.858, 4.675, 2.296], [-4.858, -2.805, 2.929], [-6.478, 0.0, 2.929], [-3.239, 0.0, 2.929], [-4.858, 2.805, 2.929], [0.0, 0.0, 2.929], [-1.619, 2.805, 2.929], [-3.239, 5.61, 2.929], [-4.865, -2.81, 4.909], [-6.48, 0.004, 4.903], [-3.237, 0.01, 4.918], [-4.861, 2.797, 4.918], [0.008, -0.011, 4.904], [-1.623, 2.802, 4.912], [-3.234, 5.601, 4.905], [-6.486, -3.756, 5.517], [-1.61, 4.673, 5.527], [-4.866, -0.933, 5.506], [-6.479, 1.862, 5.546], [-1.613, -0.941, 5.508], [-3.238, 1.881, 5.552], [-4.857, 4.674, 5.511], [-4.898, 2.838, 8.114], [-1.584, 4.673, 7.506], [-4.875, -0.938, 7.485], [-6.5, -3.789, 7.495], [-1.614, -0.955, 7.484], [-4.856, 4.687, 7.494], [-6.481, 1.854, 7.536], [-3.241, 1.904, 7.56], [-3.212, 5.594, 8.112], [-6.494, -5.642, 8.17], [-3.238, -0.025, 8.046], [-1.572, 2.825, 8.141], [-4.888, -2.816, 8.067], [-6.464, -0.009, 8.191], [-3.187, 5.556, 10.075], [-6.508, -5.726, 10.15], [-3.243, 0.039, 10.025], [-4.895, 4.791, 10.673], [-1.583, 2.818, 10.159], [-3.251, 1.91, 10.364], [-4.954, -2.86, 10.02], [-6.471, 1.831, 10.829], [-6.421, -0.033, 10.183], [-1.673, -0.982, 10.788], [-4.894, 2.88, 10.155], [-6.488, -3.816, 10.836], [-1.598, 4.678, 10.912], [-4.823, -1.002, 10.759], [-6.239, -4.364, 13.179], [-1.61, 5.012, 13.368], [-3.288, -1.712, 12.603], [-5.813, 2.15, 13.492], [-4.104, 4.404, 13.903], [-0.982, -0.861, 14.391], [-0.518, 3.098, 15.105], [-4.365, -1.024, 15.02], [-2.687, 1.158, 16.083], [-6.724, 1.87, 16.003], [-4.355, 5.53, 16.296], [-4.919, 1.449, 18.114], [-1.661, 4.38, 17.936], [-5.034, -4.024, 16.974], [-1.033, 0.009, 18.28], [-5.656, -0.856, 19.32], [-2.331, 2.149, 19.484], [-6.508, 3.34, 19.447], [-3.044, 6.148, 19.635], [-6.682, -3.458, 21.252], [-3.434, -0.705, 21.205], [-7.216, 0.563, 21.087], [-4.16, 3.585, 21.231], [-0.987, -0.026, 22.756], [-4.218, -2.889, 22.705], [-1.676, 4.257, 22.786], [-5.037, 1.428, 22.69], [-5.822, -1.526, 24.44], [-2.607, 1.366, 24.454], [-6.704, 2.968, 24.293], [-3.429, 5.894, 24.254], [-0.44, 2.163, 26.096], [-3.716, -0.645, 25.998], [-1.224, 6.624, 26.263], [-4.381, 3.603, 25.975], [-1.09, -0.622, 28.277], [-3.966, -3.483, 27.996], [-1.904, 4.129, 27.244], [-5.084, 1.233, 27.314]]}}], "notes_on_the_results": {"notes": ["at electron barriers under 0.37 eV the Fermi level is inside r²SCAN's own conduction band, whose electrons may hold the barrier up"]}, "run_times": ["structure search with the learned potential PET-MAD (176 atoms): 936 s on 16 vCPUs (AMD EPYC).", "r²SCAN relaxation in our DFT code (176 atoms): 237 s on 16 vCPUs (Intel Xeon).", "r²SCAN single point in our DFT code (176 atoms): 354 s on 60 vCPUs (AMD EPYC)."]}